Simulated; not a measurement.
{"material": "R-3m SrSn₂As₂(0001) on P-3m1 Zr₅Te₆(11-20)", "family": "joints between two conductors", "design": {"substrate": "Zr5Te6", "film": "SrSn2As2", "fit": 1}, "method": "One abrupt interface between two stoichiometric slabs in vacuum, at 0 K, with the film strained to the substrate. Indices are on the axes of each space group's standard setting. Each crystal was relaxed beforehand in r²SCAN+rVV10 in VASP. The learned potential PET-MAD ranked its faces and endings, and with D3 chose the arrangement, and but for magnetic metals and some other magnets set the film's thinning and inner displacements and each slab's far face, which DFT holds as they are. r²SCAN+rVV10 in our DFT code (PAW, 480 eV, dipole correction) relaxed up to 6 Å on each side of the interface, and the same atoms of each slab alone, for up to three pairs of endings. The values are those of the pair with the highest work of separation less the cost of its two cuts, which is the potential's less what the bare slabs gain in DFT.", "check_against_measurements": {"summary": "The works were compared with published values for 30 pairs. The 6 pairs of solid elements, whose values rest on estimated surface energies, were 0.27 J/m² off (root mean square), but the 24 of a metal on a carbide, nitride or boride, mostly measured as liquid drops and then raised by 28% (the median by which the solid metals' calculated surface energies exceed their liquids' measured surface tensions), were 1.3 J/m² too high on average, and their differences hardly beat predicting none (1.15 against 1.26 J/m²). The work functions of 41 faces, nearly all of elements, were 0.31 eV off, and 0.11 eV too low on average. Works between other compounds, and the distance, are unchecked. About a fifth of the library was added after this comparison: most of its magnets, ordered alloys and semimetals, every crystal of over 24 atoms, and those with Pr, Nd or a noble gas.", "properties": {"work of separation": {"bar": "missed, with an error in a change of 1.18 J/m², against a bar of 0.45 and 1.44 for predicting no change", "least_change_taken_as_resolved": "1.45 J/m²"}, "contact potential": {"bar": "missed, with an error in a change of 0.41 eV, against a bar of 0.30 and 0.82 for predicting no change", "least_change_taken_as_resolved": "0.45 eV"}}}, "warnings": ["Only those faces of Zr₅Te₆ that have small cells were tried, so it may have one of lower energy.", "Nothing tests how far the two crystals would react in time, or whether this interface could be grown. Other faces, endings or oxygen contents can give very different values."], "caution": "Some of these results are doubtful; see the notes after them.", "substrate": {"formula": "Zr5Te6", "space_group": "P-3m1", "lattice_lengths_A": [11.77, 11.77, 7.124], "face": "(11-20)", "cells_in_the_ending": 1, "outer_planes_before_relaxing": "Zr₃Te₄, Zr₂Te₂ at 0.4 Å, Zr at 0.8 Å, Zr₃ at 2.1 Å", "on_the_relaxed_bare_face": "each element's outermost atom lies at a depth of 0.0 Å for Te and 0.6 Å for Zr", "bare_work_function_eV": 3.7}, "film": {"formula": "SrSn2As2", "space_group": "R-3m", "lattice_lengths_A": [4.23, 4.23, 26.685], "face": "(0001)", "cells_in_the_ending": 1, "outer_planes_before_relaxing": "Sn, As at 1.4 Å", "on_the_relaxed_bare_face": "each element's outermost atom lies at a depth of 0.0 Å for Sn, 1.4 Å for As and 3.5 Å for Sr", "note": "The lattice lengths are the unstrained crystal's, and the bare levels the strained film's.", "bare_work_function_eV": 3.66}, "fit": "10 cells of SrSn₂As₂(0001) on 1 of Zr₅Te₆(11-20), with [10-10] along [0001], in 145.2 Å² and 166 atoms; the film is strained by −2.8% and −3.6% in the plane and +3.7% along its normal", "values": {"work_of_separation_J_per_m2": 0.76, "shortest_distance_across_A": 2.99, "contact_potential_eV": -0.04}, "standard_errors": {"contact_potential_eV": 0.19}, "definitions": {"work_of_separation_J_per_m2": "The energy to part the interface into two relaxed slabs, with the film still strained.", "shortest_distance_across_A": "The shortest distance between an atom of the substrate and one of the film.", "contact_potential_eV": "The film's work function less the substrate's, on the bare faces that join.", "standard_errors": "Rough allowances for tied endings, a field in a slab, charge in r²SCAN's bands or a semimetal's gap on the k-mesh. They aren't statistical, and leave out the method's own error."}, "search": ["the learned potential PET-MAD, with D3's dispersion, relaxed 32 placings of 2 pairs of endings, and has a work of separation of 0.84 J/m² for this one", "Zr₅Te₆ ends, before relaxing and in one cell of its face, in Zr₃Te₄, Zr₂Te₂ at 0.4 Å, Zr at 0.8 Å, Zr₃ at 2.1 Å", "SrSn₂As₂ ends, before relaxing and in one cell of its face, in Sn, As at 1.4 Å"], "other_endings": ["in the same DFT with Zr₅Te₆ ending in Zr₃Te₆, Zr₃Te₄ at 1.8 Å, Zr₂Te₂ at 2.0 Å, Zr at 2.4 Å, which ranks 0.32 J/m² behind: contact potential −0.76 eV and work of separation 0.46 J/m², with a bare work function of 4.42 eV for Zr₅Te₆ and Sn–Zr nearest across (its joined cell's furthest atom, of Te, moved 0.43 Å)"], "bonding": "shortest distance across 2.99 Å (Sn–Zr, the film's atom first); contacts within 1.17 times their covalent radii and 0.7 Å of both atoms' shortest: Sn–Zr 5.5 per nm² at 2.99–3.33 Å, Sn–Te 0.7 per nm² at 3.21 Å", "structure": {"cell_A": [[7.124, 0.0, 0.0], [0.0, 20.387, 0.0], [0.0, 0.0, 43.2]], "symbols": "Zr Zr Zr Te Te Te Te Te Te Zr Zr Zr Te Te Te Te Te Te Zr Zr Zr Zr Zr Zr Te Te Te Te Te Te Zr Zr Zr Zr Zr Zr Te Te Te Te Te Te Zr Zr Zr Te Te Te Te Te Te Zr Zr Zr Zr Zr Zr Te Te Te Te Te Te Zr Zr Zr Sn As Sr As Sn Sn As Sr As Sn Sn As Sr As Sn Sn As Sr As Sn Sn As Sr As Sn Sn As Sr As Sn Sn As Sr As Sn Sn As Sr As Sn Sn As Sr As Sn Sn As Sr As Sn Sn As Sr As Sn Sn As Sr As Sn Sn As Sr As Sn Sn As Sr As Sn Sn As Sr As Sn Sn As Sr As Sn Sn As Sr As Sn Sn As Sr As Sn Sn As Sr As Sn Sn As Sr As Sn", "substrate_atoms": 66, "positions_from_the_learned_potential_A": [[0.0, 20.39, 7.9], [3.7, 6.74, 7.91], [3.43, 13.66, 7.91], [5.43, 2.26, 7.21], [1.71, 18.13, 7.21], [1.96, 4.54, 7.25], [5.17, 15.84, 7.25], [5.43, 8.99, 7.27], [1.71, 11.4, 7.28], [3.56, 10.17, 9.08], [7.03, 17.3, 9.2], [0.11, 3.09, 9.2], [4.96, 19.29, 9.3], [2.18, 1.1, 9.3], [5.82, 5.69, 9.34], [1.31, 14.7, 9.34], [5.46, 12.48, 9.32], [1.66, 7.9, 9.32], [3.47, 16.67, 9.42], [3.66, 3.72, 9.43], [0.0, 10.19, 9.57], [0.01, 0.01, 10.95], [3.49, 13.81, 11.09], [3.64, 6.59, 11.08], [1.74, 18.09, 11.37], [5.4, 2.31, 11.37], [1.62, 4.53, 11.39], [5.51, 15.87, 11.38], [1.99, 11.25, 11.39], [5.14, 9.14, 11.39], [7.11, 13.26, 11.59], [0.01, 7.13, 11.59], [3.57, 0.01, 11.71], [7.12, 10.19, 13.34], [3.65, 16.97, 13.33], [3.5, 3.36, 13.42], [5.05, 12.33, 13.27], [2.04, 8.05, 13.31], [1.72, 14.81, 13.25], [5.39, 5.59, 13.28], [5.62, 19.19, 13.31], [1.48, 1.23, 13.3], [3.6, 0.15, 14.98], [7.09, 7.11, 15.09], [0.02, 13.24, 15.02], [5.04, 9.08, 15.23], [2.06, 11.28, 15.3], [5.7, 15.88, 15.1], [1.41, 4.5, 15.17], [5.5, 2.34, 15.31], [1.81, 18.19, 15.16], [3.48, 6.47, 15.28], [3.6, 13.92, 15.27], [0.03, 20.37, 15.61], [7.1, 10.15, 16.87], [3.48, 3.59, 16.9], [3.64, 16.76, 16.83], [1.64, 7.77, 17.37], [5.4, 12.52, 17.25], [1.61, 14.74, 17.2], [5.3, 5.84, 17.4], [1.99, 1.13, 17.35], [5.12, 19.23, 17.28], [7.12, 3.4, 17.47], [0.09, 17.26, 17.15], [3.57, 10.09, 17.53], [3.71, 16.03, 35.99], [1.34, 16.04, 34.55], [2.53, 18.07, 32.56], [3.73, 16.03, 30.53], [4.91, 18.07, 29.12], [2.54, 18.07, 26.78], [3.73, 16.03, 25.37], [1.36, 16.01, 23.37], [2.6, 18.05, 21.37], [3.82, 16.1, 19.86], [3.71, 20.11, 35.99], [1.34, 20.11, 34.55], [2.53, 1.76, 32.56], [3.73, 20.11, 30.53], [4.91, 1.76, 29.12], [2.54, 1.76, 26.78], [3.73, 20.11, 25.37], [1.36, 20.11, 23.4], [2.51, 1.83, 21.42], [3.66, 20.19, 19.95], [0.15, 18.07, 35.99], [4.91, 18.07, 34.55], [6.1, 20.11, 32.56], [0.16, 18.07, 30.53], [1.35, 20.11, 29.12], [6.1, 20.11, 26.78], [0.17, 18.07, 25.37], [4.93, 18.08, 23.41], [6.14, 20.1, 21.28], [0.27, 18.01, 20.02], [3.71, 3.8, 35.99], [1.34, 3.8, 34.55], [2.53, 5.84, 32.56], [3.73, 3.8, 30.53], [4.91, 5.84, 29.12], [2.54, 5.84, 26.78], [3.73, 3.8, 25.37], [1.36, 3.86, 23.38], [2.75, 5.94, 21.14], [3.78, 3.73, 19.92], [0.15, 1.76, 35.99], [4.91, 1.76, 34.55], [6.1, 3.8, 32.56], [0.16, 1.76, 30.53], [1.35, 3.8, 29.12], [6.1, 3.8, 26.78], [0.17, 1.76, 25.37], [4.93, 1.77, 23.38], [6.09, 3.88, 21.4], [0.15, 1.89, 20.08], [3.71, 7.88, 35.99], [1.34, 7.88, 34.55], [2.53, 9.92, 32.56], [3.73, 7.88, 30.53], [4.91, 9.92, 29.12], [2.54, 9.92, 26.78], [3.73, 7.88, 25.37], [1.36, 7.85, 23.38], [2.5, 9.83, 21.4], [4.05, 8.02, 19.77], [0.15, 5.84, 35.99], [4.91, 5.84, 34.55], [6.1, 7.88, 32.56], [0.16, 5.84, 30.53], [1.35, 7.88, 29.12], [6.1, 7.88, 26.78], [0.17, 5.84, 25.37], [4.93, 5.86, 23.38], [6.33, 7.73, 21.12], [0.55, 5.61, 19.66], [3.71, 11.96, 35.99], [1.34, 11.96, 34.55], [2.53, 13.99, 32.56], [3.73, 11.95, 30.53], [4.91, 13.99, 29.12], [2.54, 13.99, 26.78], [3.73, 11.95, 25.37], [1.36, 11.95, 23.35], [2.56, 14.02, 21.17], [3.68, 11.81, 20.03], [0.15, 9.92, 35.99], [4.91, 9.92, 34.55], [6.1, 11.96, 32.56], [0.16, 9.92, 30.53], [1.35, 11.95, 29.12], [6.1, 11.95, 26.78], [0.17, 9.92, 25.37], [4.92, 9.85, 23.36], [6.05, 11.89, 21.39], [0.15, 9.97, 19.89], [0.15, 13.99, 35.99], [4.91, 14.0, 34.55], [6.1, 16.03, 32.56], [0.16, 13.99, 30.53], [1.35, 16.03, 29.12], [6.1, 16.03, 26.78], [0.17, 13.99, 25.37], [4.9, 13.98, 23.38], [6.1, 16.04, 21.38], [0.04, 13.94, 19.89]], "relaxed_positions_A": [[0.0, 20.39, 7.9], [3.7, 6.74, 7.91], [3.43, 13.66, 7.91], [5.43, 2.26, 7.21], [1.71, 18.13, 7.21], [1.96, 4.54, 7.25], [5.17, 15.84, 7.25], [5.43, 8.99, 7.27], [1.71, 11.4, 7.28], [3.56, 10.17, 9.08], [7.03, 17.3, 9.2], [0.11, 3.09, 9.2], [4.96, 19.29, 9.3], [2.18, 1.1, 9.3], [5.82, 5.69, 9.34], [1.31, 14.7, 9.34], [5.46, 12.48, 9.32], [1.66, 7.9, 9.32], [3.47, 16.67, 9.42], [3.66, 3.72, 9.43], [0.0, 10.19, 9.57], [0.01, 0.01, 10.95], [3.49, 13.81, 11.09], [3.64, 6.59, 11.08], [1.74, 18.09, 11.37], [5.4, 2.31, 11.37], [1.62, 4.53, 11.39], [5.51, 15.87, 11.38], [1.99, 11.25, 11.39], [5.14, 9.14, 11.39], [7.11, 13.26, 11.59], [0.01, 7.13, 11.59], [3.57, 0.01, 11.71], [7.13, 10.2, 13.32], [3.64, 17.01, 13.34], [3.52, 3.36, 13.41], [5.06, 12.34, 13.29], [2.04, 8.04, 13.31], [1.75, 14.78, 13.28], [5.38, 5.6, 13.3], [5.62, 19.21, 13.33], [1.51, 1.2, 13.33], [3.58, 0.07, 15.02], [7.09, 7.13, 15.1], [0.01, 13.23, 15.05], [5.07, 9.1, 15.23], [2.04, 11.25, 15.28], [5.6, 15.9, 15.18], [1.49, 4.47, 15.23], [5.49, 2.3, 15.24], [1.71, 18.18, 15.09], [3.51, 6.5, 15.32], [3.57, 13.88, 15.35], [0.02, 20.39, 15.66], [7.11, 10.17, 16.9], [3.59, 3.52, 16.95], [3.47, 16.86, 16.86], [1.67, 7.81, 17.35], [5.39, 12.5, 17.27], [1.59, 14.72, 17.19], [5.36, 5.79, 17.35], [1.99, 1.14, 17.35], [5.16, 19.2, 17.3], [7.07, 3.33, 17.42], [0.14, 17.22, 17.17], [3.59, 10.1, 17.51], [3.72, 16.04, 36.04], [1.35, 16.04, 34.61], [2.54, 18.08, 32.62], [3.73, 16.04, 30.58], [4.91, 18.08, 29.17], [2.55, 18.08, 26.83], [3.74, 16.04, 25.43], [1.37, 16.01, 23.4], [2.62, 18.05, 21.45], [3.78, 16.12, 19.88], [3.72, 20.12, 36.04], [1.35, 20.12, 34.61], [2.54, 1.77, 32.62], [3.73, 20.12, 30.58], [4.91, 1.77, 29.17], [2.55, 1.77, 26.83], [3.74, 20.12, 25.43], [1.38, 20.12, 23.43], [2.5, 1.82, 21.44], [3.68, 20.18, 19.97], [0.16, 18.08, 36.04], [4.91, 18.08, 34.61], [6.1, 20.12, 32.62], [0.17, 18.08, 30.58], [1.35, 20.12, 29.17], [6.11, 20.12, 26.83], [0.17, 18.08, 25.43], [4.95, 18.1, 23.44], [6.17, 20.11, 21.31], [0.29, 18.04, 20.05], [3.72, 3.81, 36.04], [1.35, 3.81, 34.61], [2.54, 5.85, 32.62], [3.73, 3.81, 30.58], [4.91, 5.84, 29.17], [2.55, 5.84, 26.83], [3.74, 3.81, 25.43], [1.37, 3.87, 23.39], [2.74, 5.93, 21.24], [3.75, 3.72, 19.94], [0.16, 1.77, 36.04], [4.91, 1.77, 34.61], [6.1, 3.81, 32.62], [0.17, 1.77, 30.58], [1.35, 3.81, 29.17], [6.11, 3.81, 26.83], [0.17, 1.77, 25.43], [4.94, 1.77, 23.4], [6.07, 3.89, 21.47], [0.09, 1.91, 20.07], [3.72, 7.88, 36.04], [1.35, 7.89, 34.61], [2.54, 9.92, 32.62], [3.73, 7.88, 30.58], [4.91, 9.92, 29.17], [2.55, 9.92, 26.83], [3.74, 7.88, 25.43], [1.38, 7.85, 23.45], [2.46, 9.84, 21.48], [3.97, 8.07, 19.92], [0.16, 5.85, 36.04], [4.91, 5.85, 34.61], [6.1, 7.88, 32.62], [0.17, 5.84, 30.58], [1.35, 7.88, 29.17], [6.11, 7.88, 26.83], [0.17, 5.84, 25.43], [4.95, 5.88, 23.44], [6.31, 7.79, 21.22], [0.47, 5.61, 19.79], [3.72, 11.96, 36.04], [1.35, 11.96, 34.61], [2.54, 14.0, 32.62], [3.73, 11.96, 30.58], [4.91, 14.0, 29.17], [2.55, 14.0, 26.83], [3.74, 11.96, 25.43], [1.36, 11.97, 23.38], [2.58, 14.02, 21.21], [3.63, 11.78, 20.06], [0.16, 9.92, 36.04], [4.91, 9.93, 34.61], [6.1, 11.96, 32.62], [0.17, 9.92, 30.58], [1.35, 11.96, 29.17], [6.11, 11.96, 26.83], [0.17, 9.92, 25.43], [4.93, 9.86, 23.38], [6.03, 11.91, 21.43], [0.08, 9.99, 19.89], [0.16, 14.0, 36.04], [4.91, 14.0, 34.61], [6.1, 16.04, 32.62], [0.17, 14.0, 30.58], [1.35, 16.04, 29.17], [6.11, 16.04, 26.83], [0.17, 14.0, 25.43], [4.92, 14.0, 23.41], [6.1, 16.06, 21.42], [0.05, 13.94, 19.94]], "largest_force_eV_per_A": 0.052}, "notes_on_the_results": {"warnings": ["SrSn₂As₂ has few states at its Fermi level, which its faces, strain or doping can therefore move, and it's calculated without spin–orbit coupling. On this k-mesh its slab shows a gap of 0.38 eV, within which that level is unsure, and the standard errors allow half of it."]}, "run_times": ["structure search with the learned potential PET-MAD and D3 (166 atoms): 348 s on 16 vCPUs (AMD EPYC).", "r²SCAN+rVV10 relaxation of a slab in our DFT code, 5 runs (66 to 166 atoms): 63 to 725 s each on 16 vCPUs (AMD EPYC, Intel Xeon).", "r²SCAN+rVV10 single point of a slab in our DFT code, 2 runs (166 atoms): 571 to 625 s each on 60 vCPUs (Intel Xeon).", "r²SCAN+rVV10 single point of a slab in our DFT code, 3 runs (66 to 100 atoms): 108 to 338 s each on 16 vCPUs (AMD EPYC, Intel Xeon)."]}